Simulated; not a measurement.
{"material": "amorphous Sn₄₅Zn₂₃W₂₀In₁₂ oxide", "family": "amorphous oxide semiconductors", "design": {"base": "Sn", "second": "W", "second_percent": 20, "third": "In", "third_percent": 12, "fourth": "Zn", "fourth_percent": 23}, "nominal_atomic_percent": {"In": 4.12, "O": 65.64, "Sn": 15.46, "W": 6.87, "Zn": 7.9}, "method": "One cell of this glass, which learned potentials quenched from the melt and DFT then relaxed. One cell's values scatter about the glass's. Springs kept the hot anions from pairing. So fast a quench leaves more disorder than a real glass has, and the composition may really crystallise or unmix. VASP then calculated the cells in r²SCAN+rVV10 at one k-point, without spin. A cell counts as relaxed if no force is over 0.15 eV/Å. A learned potential proposes how the ions follow a strain or a field, and directions in which it slides are pinned. That can leave one cell's modulus a fifth too high. The moduli are Voigt's averages, an upper bound. Neighbours are counted within 1.32 times the cation's usual distance to its three nearest anions, and their means are over the cations. The mean bond length averages each kind of bond's median. The formation energy is from the elements' crystals and molecules, whose runs had their own cutoff and k-meshes, with no correction. The electrons' responses are plain r²SCAN's. The spectrum is of independent electrons on a finer mesh, with the empty bands raised by HSE06's shift. Tauc's line is fitted where α is 30,000 to 200,000 per cm, and no gap is given where it ends well below the cells' lowest transitions. The index is at 633 nm, from ε∞ in a finite field, with that spectrum's dispersion.", "check_against_measurements": {"summary": "Against measurements on dense films and bulk glasses of oxides and oxynitrides, this method's mean error, and its root-mean-square error in a change, were: density 1% low and 5% (45 cases); Young's modulus 18% low and 21% (29 cases); index 1% high and 3% (34 cases); dielectric constant κ 3% low and 37% (76 cases); Tauc gap 13% low and 23% (31 cases, and 1 with no value). Over amorphous materials of all sorts, they were 1% high and 2% for 50 bond lengths, and 1% high and 13% for 53 coordination numbers. No formation energy or thermal conductivity was compared.", "properties": {"density": {"bar": "met", "least_change_taken_as_resolved": "12%"}, "Young's modulus": {"bar": "missed, with an error in a change of 21% (23% among films), against a bar of 11% and 64% for predicting no change", "least_change_taken_as_resolved": "26%"}, "refractive index": {"bar": "missed, with an error in a change of 4.1% among films, against a bar of 3.5% and 19% for predicting no change", "least_change_taken_as_resolved": "7%"}, "dielectric constant κ": {"bar": "missed, with an error in a change of 37% (45% among films), against a bar of 15% and 90% for predicting no change", "least_change_taken_as_resolved": "57%"}, "mean bond length": {"bar": "missed, with an error in a change of 2.7% among films, against a bar of 2% and 22% for predicting no change", "least_change_taken_as_resolved": "4%"}, "mean coordination number": {"bar": "missed, with an error in a change of 13% (15% among films), against a bar of 10% and 69% for predicting no change", "least_change_taken_as_resolved": "17%"}}}, "atoms_in_the_cell": {"In": 4, "O": 65, "Sn": 15, "W": 7, "Zn": 8}, "density_g_per_cm3": 6.238, "youngs_modulus_gpa": 64.289, "mean_coordination": 5.059, "mean_bond_length_angstrom": 2.003, "formation_energy_ev_per_atom": -1.828, "bulk_modulus_gpa": 49.982, "shear_modulus_gpa": 25.003, "failures": [], "structure_from_the_learned_potential": {"cubic_cell_side_angstrom": 11.147, "positions_angstrom": {"In": [[1.772, 1.555, 2.496], [7.383, 8.49, 0.262], [10.093, 0.496, 5.055], [10.221, 0.269, 11.089]], "O": [[3.284, 10.223, 6.303], [7.73, 5.678, 0.847], [6.383, 5.097, 3.837], [0.083, 6.767, 9.015], [9.958, 5.107, 3.297], [5.566, 6.716, 2.037], [1.618, 6.299, 3.167], [7.747, 3.701, 2.4], [1.205, 3.316, 4.356], [8.891, 9.88, 0.752], [7.037, 8.859, 2.364], [2.777, 8.313, 9.756], [8.57, 0.889, 9.777], [0.456, 10.311, 6.198], [0.25, 4.543, 6.871], [6.345, 0.723, 2.431], [5.989, 7.359, 10.391], [10.611, 4.908, 11.107], [5.954, 3.964, 9.099], [2.041, 8.648, 3.977], [4.238, 6.884, 4.471], [8.006, 3.086, 7.583], [10.338, 7.919, 2.736], [6.958, 2.576, 4.699], [3.067, 0.692, 3.941], [9.553, 7.865, 7.262], [7.259, 9.819, 6.64], [4.987, 9.312, 7.988], [4.236, 3.302, 3.786], [9.257, 1.123, 1.675], [8.356, 7.331, 4.524], [0.589, 1.821, 6.478], [6.365, 1.919, 11.112], [5.188, 1.183, 5.76], [5.111, 4.242, 1.102], [0.212, 1.58, 9.46], [1.701, 3.443, 1.639], [8.296, 3.572, 10.601], [8.879, 5.398, 8.733], [3.953, 0.522, 10.442], [1.162, 0.657, 0.655], [7.948, 9.067, 9.249], [2.647, 5.125, 5.647], [5.246, 4.49, 6.696], [0.077, 6.847, 5.318], [9.623, 2.528, 4.43], [10.642, 10.064, 9.366], [3.495, 5.72, 9.172], [5.323, 9.816, 4.488], [1.163, 8.428, 1.052], [2.974, 6.316, 0.838], [3.072, 3.113, 10.068], [6.331, 0.717, 8.303], [0.54, 0.299, 3.696], [2.244, 7.702, 7.07], [4.034, 1.36, 1.785], [5.922, 10.204, 0.358], [3.806, 8.7, 2.036], [9.079, 7.235, 10.738], [6.772, 6.767, 7.195], [8.4, 4.839, 5.63], [2.844, 3.037, 7.209], [9.476, 0.438, 7.12], [2.08, 11.086, 8.615], [8.624, 10.549, 4.255]], "Sn": [[9.891, 8.241, 9.176], [8.011, 10.802, 8.241], [8.101, 10.669, 2.423], [2.174, 7.04, 5.19], [0.178, 0.273, 7.902], [7.2, 4.855, 7.389], [4.968, 1.435, 3.835], [2.991, 9.328, 8.096], [4.569, 4.878, 4.883], [7.215, 2.333, 9.214], [4.077, 4.016, 8.448], [1.929, 10.483, 4.84], [5.384, 10.514, 6.387], [2.087, 1.339, 10.165], [5.352, 8.308, 3.305]], "W": [[9.958, 6.82, 3.976], [1.375, 3.416, 6.136], [5.215, 0.655, 0.564], [2.323, 7.614, 1.979], [8.25, 3.621, 4.272], [9.05, 5.302, 10.545], [6.372, 5.123, 1.938]], "Zn": [[4.144, 7.144, 10.507], [7.936, 8.072, 6.259], [10.496, 6.189, 7.261], [1.915, 6.717, 8.885], [6.254, 7.958, 8.603], [0.715, 4.531, 2.825], [8.134, 2.42, 1.002], [3.095, 4.24, 0.608]]}}, "structure_relaxed_by_dft": {"cubic_cell_side_angstrom": 11.066, "positions_angstrom": {"In": [[1.747, 1.584, 2.504], [7.354, 8.401, 0.28], [10.014, 0.508, 5.018], [10.188, 0.245, 11.042]], "O": [[3.25, 10.077, 6.223], [7.685, 5.65, 0.816], [6.397, 5.093, 3.824], [0.034, 6.619, 9.025], [9.806, 5.067, 3.223], [5.48, 6.657, 2.048], [1.575, 6.256, 3.123], [7.64, 3.649, 2.37], [1.171, 3.301, 4.234], [8.893, 9.769, 0.768], [6.992, 8.783, 2.362], [2.697, 8.247, 9.693], [8.524, 0.869, 9.747], [0.438, 10.197, 6.165], [0.265, 4.472, 6.799], [6.323, 0.697, 2.413], [5.948, 7.286, 10.335], [10.586, 4.86, 0.127], [5.946, 3.967, 9.038], [2.011, 8.582, 3.921], [4.201, 6.877, 4.463], [7.978, 3.035, 7.514], [10.239, 7.885, 2.71], [6.907, 2.571, 4.673], [2.974, 0.835, 4.073], [9.512, 7.803, 7.211], [7.182, 9.759, 6.596], [4.927, 9.247, 7.967], [4.268, 3.308, 3.694], [9.234, 1.11, 1.704], [8.209, 7.313, 4.459], [0.594, 1.764, 6.357], [6.312, 1.93, 11.047], [5.153, 1.221, 5.775], [5.071, 4.208, 1.027], [0.212, 1.602, 9.388], [1.685, 3.418, 1.544], [8.304, 3.552, 10.533], [8.833, 5.348, 8.668], [3.915, 0.491, 10.411], [1.169, 0.635, 0.666], [7.905, 8.988, 9.196], [2.638, 5.061, 5.575], [5.236, 4.44, 6.629], [0.023, 6.77, 5.275], [9.561, 2.519, 4.374], [10.627, 9.984, 9.3], [3.487, 5.673, 9.074], [5.25, 9.856, 4.417], [1.113, 8.419, 1.033], [2.925, 6.294, 0.816], [3.089, 3.079, 9.963], [6.257, 0.728, 8.287], [0.497, 0.245, 3.607], [2.171, 7.608, 7.026], [3.991, 1.262, 1.844], [5.955, 10.123, 0.318], [3.768, 8.703, 2.002], [9.059, 7.192, 10.704], [6.726, 6.724, 7.142], [8.401, 4.846, 5.616], [2.845, 2.977, 7.112], [9.394, 0.443, 7.083], [2.099, 11.041, 8.519], [8.554, 10.43, 4.269]], "Sn": [[9.848, 8.18, 9.117], [7.938, 10.725, 8.201], [8.084, 10.57, 2.423], [2.108, 6.967, 5.143], [0.184, 0.293, 7.839], [7.175, 4.819, 7.349], [4.927, 1.41, 3.834], [2.935, 9.241, 8.031], [4.572, 4.869, 4.823], [7.193, 2.33, 9.17], [4.071, 3.966, 8.356], [1.883, 10.411, 4.79], [5.316, 10.459, 6.368], [2.081, 1.336, 10.1], [5.296, 8.283, 3.29]], "W": [[9.818, 6.777, 3.937], [1.391, 3.374, 6.02], [5.205, 0.627, 0.589], [2.28, 7.608, 1.961], [8.195, 3.632, 4.243], [9.07, 5.276, 10.498], [6.321, 5.078, 1.896]], "Zn": [[4.103, 7.103, 10.425], [7.894, 8.031, 6.213], [10.353, 6.058, 7.229], [1.866, 6.616, 8.844], [6.201, 7.897, 8.549], [0.639, 4.532, 2.657], [8.1, 2.382, 0.999], [3.078, 4.257, 0.552]]}}, "run_times": ["melt and quench on the learned potential PET-MAD-S 1.6 (with VASP's single points, to correct its pressure), 6 runs (99 to 102 atoms): 3,579 to 6,815 s each on 16 vCPUs (AMD EPYC).", "r²SCAN+rVV10 relaxation in VASP, 6 runs (99 to 102 atoms): 1,181 to 5,549 s each on 16 vCPUs (AMD EPYC).", "r²SCAN response to a field in VASP, 4 runs (99 to 102 atoms): 3,477 to 4,360 s each on 16 vCPUs (AMD EPYC).", "r²SCAN+rVV10 force constants in VASP, 4 runs (99 to 102 atoms): 1,984 to 4,192 s each on 16 vCPUs (AMD EPYC).", "r²SCAN+rVV10 elastic constants in VASP, 6 runs (99 to 102 atoms): 2,721 to 4,456 s each on 16 vCPUs (AMD EPYC).", "HSE06 levels in VASP, 4 runs (99 to 102 atoms): 293 to 376 s each on 16 vCPUs (AMD EPYC, Intel Xeon).", "r²SCAN optical spectrum in VASP, 4 runs (99 to 102 atoms): 1,757 to 2,944 s each on 16 vCPUs (AMD EPYC)."]}